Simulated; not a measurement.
{"formula": "Cu8Zn2Al", "space_group": "Immm", "property": "optical response and colour of a metal", "method": {"name": "r²SCAN", "program": "dft", "known_error": "In our tests on 21 metals, its reflectance near 633 nm missed the measured one by 4 percentage points in the median, but by 19 to 28 in copper, TiN and AuAl₂, and in an earlier test by 38 in VN."}, "notes": ["The spectrum is that of independent particles, without local fields or spin–orbit coupling. The free electrons' damping isn't calculated, but taken as 0.1 eV. The transitions between bands are smeared by 0.1 eV, and their lifetimes, which would smooth peaks and dips, are left out.", "A reflectance is a flat surface's at normal incidence, and the colour is that of its mirror reflection in daylight. They and ε are means over polarisations. The film is free-standing and has that mean ε, and the sunlight is AM1.5G. The sphere is far smaller than the wavelength, and a value for a range is a mean over photon energy.", "r²SCAN puts the filled d bands of Cu too high, so any transitions from them begin too low, in a true metal by some tenths of an eV.", "The lowest plasmon is taken as the first energy at which ε₁ rises through zero with an ε₂ under 2, or under 5 if that zero is sharp. The strongest peak of energy loss can lie far higher. Over 8 eV ε₁ often grazes zero, so the plasmon can be many eV wide, and another zero could have counted. Its energy hasn't been tested against measurement."], "values": {"unscreened_plasma_energy_of_free_electrons_eV": 7.71, "least_unscreened_plasma_energy_over_polarisations_eV": 7.21, "polarisation_of_plasmon_and_onset": "none, as they are those of the mean ε", "lowest_plasmon_eV": 11.23, "interband_onset_eV": null, "reflectance_percent": {"450 nm": 50, "550 nm": 75, "633 nm": 87, "650 nm": 88}, "permittivity_at_633_nm": {"ε1": -16, "ε2": 4.9}, "interband_ε2": {"0.5 eV": 94, "0.75 eV": 41, "1 eV": 18, "1.25 eV": 8.9, "1.5 eV": 5.9, "2 eV": 4.1, "3 eV": 7.4, "5 eV": 6.0}, "plasmonic_quality_−ε1/ε2_at_633_nm": 3.2, "colour_CIELAB": {"L*": 89, "a*": 2, "b*": 20, "C*": 20}, "sunlight_absorbed_by_an_opaque_piece_percent": 18, "daylight_through_a_10_nm_film_percent": 47, "width_of_hyperbolic_range_eV": 0.0, "absorption_of_a_small_sphere_in_water_um2_per_um3": {"400 to 700 nm": 28, "700 to 1350 nm": 1.1}, "mean_interband_ε2_from_800_to_2500_nm": 27}, "structure": {"cell": {"a": 3.509, "b": 7.507, "c": 10.591}, "sites": [["Cu", "4g", 0, 0.2403, 0], ["Cu", "4i", 0, 0, 0.1739], ["Cu", "8l", 0, 0.2528, 0.3325], ["Zn", "4j", 0.5, 0, 0.3537], ["Al", "2b", 0, 0.5, 0.5]], "relaxed_in": "r²SCAN", "starting_structure": "a calculated one from the Alexandria database"}, "ground_state": {"method": "r²SCAN", "program": "dft", "energy_above_hull_meV_per_atom": 82, "magnetic_order": "none"}, "notes_on_the_results": {"notes": ["The free electrons' plasma energy is 7.71 eV (8.0 along a, 7.9 along b and 7.2 along c). With the transitions between bands, the lowest plasmon lies at 11.23 eV, where the mean ε₁ rises through zero and ε₂, with the free electrons' part, is 1.6.", "Up to 8 eV, the mean ε₂ of the transitions between bands has a local peak of 8.8 at 3.5 eV. It is already over 1 at 0.3 eV, the lowest energy that is looked at, so no onset is given. A clear window, in which it stays under 1 just above the plasmon, is looked for only where the plasmon lies under 5 eV.", "At 633 nm, by axis, ε is −15 + 5.0i along a, −17 + 3.0i along b and −14 + 6.6i along c. Depending on the polarisation, it reflects 86% along a, 93% along b and 82% along c, a contrast of 11 points.", "The absorption of a small sphere of it in water has no strong, clear peak between 0.5 and 5 eV, but rises to 87 μm² per μm³ by 5 eV. The sphere's plasmon needs ε₁ near −3.5 and a small ε₂."]}, "run_times": {"this_property": ["r²SCAN single point with independent-particle optics (11 atoms, 384 k-points, 96-point k-mesh for the optics, 137 bands, k·p interpolation between the k-points): 3.1 min on 4 vCPUs (Intel Xeon)."]}}